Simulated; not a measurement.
{"formula": "Ba2Ir2In", "space_group": "C2/c", "property": "Bader charges", "method": {"name": "r²SCAN, with Bader's analysis of the density", "program": "our DFT code", "known_error": "In our tests on over 100 crystals, our DFT code's and VASP's mean charges of an element differed by 0.01 e in the median, and by about 0.3 e at most, in perchlorates, where our DFT code's match a calculation with all the electrons."}, "notes": ["A Bader charge is not an oxidation state: in a salt it's usually smaller, and in an alloy it also counts how the atoms share the space.", "Our own script averages the atoms' charges, and gives any maximum of the density on a bond between two like atoms of a non-metal or metalloid to those atoms.", "Electrons between the atoms, as in an electride, count as an atom's unless the density has a maximum there.", "The values leave out spin–orbit coupling."], "values": {"mean_charges_e": {"Ba": 1.18, "Ir": -1.24, "In": 0.13}, "mean_basin_volumes_Å3": {"Ba": 26.6, "Ir": 28.8, "In": 25.1}}, "structure": {"cell": {"a": 10.559, "b": 6.42, "c": 8.214, "beta": 102.41}, "sites": [["Ba", "8f", 0.1463, 0.1369, 0.1412], ["Ir", "8f", 0.1476, 0.343, 0.5099], ["In", "4e", 0, 0.5853, 0.25]], "relaxed_in": "r²SCAN", "starting_structure": "a calculated one from the Alexandria database"}, "ground_state": {"method": "r²SCAN", "program": "our DFT code", "energy_above_hull_meV_per_atom": 80, "magnetic_order": "none"}, "repeats": [{"of": "Bader's analysis", "report": ["The program critic2 divided VASP's r²SCAN density of our DFT code's structure among the atoms by Bader's method.", "Bader charges, in e, as each element's mean: Ba +1.17, Ir −1.23 and In +0.13."]}], "run_times": {"this_property": ["Our DFT code, r²SCAN single point with Bader charges (10 atoms, 300 k-points): 8 s on 16 vCPUs (AMD EPYC)."]}}